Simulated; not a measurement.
{"formula": "MgFe6Ge6", "space_group": "P6/mmm", "property": "magnetic moments under pressure", "method": {"name": "r²SCAN, from cells of slightly less and more volume with the shape and atoms relaxed, at 0 K", "program": "dft", "known_error": "In our tests of r²SCAN on three strongly magnetic metals, the net moment's fall with pressure was within 12% of the measured one in two of them, but three times too small in YFe₂, and in 29 crystals whose d ln m/d ln V was 1 or more, another meta-GGA found no magnetic order in half, and typically differed by a factor of two in the rest."}, "notes": ["The remaining notes are on the crystal's structure and ground state.", "r²SCAN puts the magnetic metals Cr, Fe and Co too low in energy beside many of their compounds, so one that has been made can seem unstable, most of all where that element is among its competing phases.", "r²SCAN can give a metal moments that are too large, or that the real one lacks, and can choose the wrong order."], "values": {"log_moment_slope_with_log_volume": 0.9, "hydrostatic_bulk_modulus_GPa": 126}, "structure": {"cell": {"a": 5.065, "c": 8.099}, "sites": [["Mg", "1a", 0, 0, 0], ["Fe", "6i", 0.5, 0, 0.2489], ["Ge", "2c", "1/3", "2/3", 0], ["Ge", "2d", "1/3", "2/3", 0.5], ["Ge", "2e", 0, 0, 0.3407]], "relaxed_in": "r²SCAN", "starting_structure": "a measured one from the Crystallography Open Database"}, "ground_state": {"method": "r²SCAN", "program": "dft", "energy_above_hull_meV_per_atom": 25, "magnetic_order": "antiferromagnetic"}, "notes_on_the_results": {"notes": ["With 2% less and more volume (steps of 0.02 in ln V), and the shape and atoms relaxed, in the same magnetic order, the pressure changes by +2.65 and −2.39 GPa, which is a bulk modulus of 126 GPa. Each 1% of volume changes a by 0.36% and c by 0.28%.", "The integral of the spin density's size, which is 1.27 μB per atom, changes by −1.82% when squeezed and by +1.77% when stretched, so d ln m/d ln V is 0.90."]}, "run_times": {"this_property": ["r²SCAN relaxation in a fixed cell, 5 runs (13 atoms, 600 k-points, spin-polarised): from 32 s (2 steps) to 41 s (3 steps) on 16 vCPUs (AMD EPYC), summing to 2.9 min."]}}